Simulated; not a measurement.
{"formula": "YBiSe", "space_group": "P4/nmm", "property": "relaxed structure and formation energy", "method": {"name": "r²SCAN+rVV10", "program": "our DFT code"}, "notes": ["A learned potential took the relaxation's first steps, and DFT finished it. No distortion of lower symmetry was looked for, except any that an order of spins or orbitals brings, so the crystal may be unstable against one.", "The hull is built from a list of measured and predicted phases of these elements, in the same method. Most of those were relaxed by a learned potential and then loosely by DFT, which in a few left the potential's cell as it was.", "In our tests the cohesive energies of 22 transition metals missed by 0.4 eV per atom on average, and a compound carries its elements' errors in proportion.", "Without spin–orbit coupling, which lowers free atoms of Tl, Pb, Bi and Po, the cohesive energy is too high.", "The states at the Fermi level are averaged over about 0.1 eV.", "The formation energy is relative to hcp Y (ferromagnetic in r²SCAN+rVV10, unlike the real metal; the moments lower that metal by about 40 meV per Y atom), rhombohedral Bi and trigonal Se.", "Our list of phases has no other structure of this formula, so none was compared."], "values": {"formation_energy_eV_per_atom": -1.413, "energy_above_hull_meV_per_atom": 58, "cohesive_energy_eV_per_atom": 4.61, "band_gap_eV": 0.0, "states_at_fermi_level_per_eV_per_atom": 0.09, "unenhanced_sommerfeld_coefficient_mJ_per_K2_per_mol_of_atoms": 0.21, "density_g_per_cm3": 7.82, "volume_Å3_per_atom": 26.67, "magnetic_order": "none", "formation_energy_with_spin_orbit_eV_per_atom": -1.397, "band_gap_with_spin_orbit_eV": 0.0, "states_at_fermi_level_with_spin_orbit_per_eV_per_atom": null, "dimensions_of_bonding": 3, "is_polar": false, "nearest_neighbours_Å": {"Y–Se": 2.87, "Bi–Bi": 3.0}, "neighbours": {"Y": "5 Se (1 at 2.87 and 4 at 3.06 Å) and 4 Bi at 3.44 Å", "Bi": "4 Bi at 3.00 Å and 4 Y at 3.44 Å", "Se": "5 Y (1 at 2.87 and 4 at 3.06 Å) [SeY₅ square pyramid]"}, "lowest_mixture_of_other_formulas": [{"formula": "Y2Se3", "space_group": "Fddd", "share_of_atoms": 0.556, "formation_energy_eV_per_atom": -2.192, "structure_is_from": "the Materials Project"}, {"formula": "YBi", "space_group": "Fm-3m", "share_of_atoms": 0.222, "formation_energy_eV_per_atom": -1.141, "structure_is_from": "the Materials Project"}, {"formula": "Bi", "share_of_atoms": 0.222}], "energy_above_that_mixture_meV_per_atom": 58}, "structure": {"origin_choice": 2, "cell": {"a": 4.241, "c": 8.897}, "sites": [["Y", "2c", 0.25, 0.25, 0.3039], ["Bi", "2a", 0.75, 0.25, 0], ["Se", "2c", 0.25, 0.25, 0.6264]], "relaxed_in": "r²SCAN+rVV10", "before_relaxation": {"source": "a calculated one from the Alexandria database", "space_group": "P4/nmm", "origin_choice": 2, "cell": {"a": 4.281, "c": 8.997}, "sites": [["Y", "2c", 0.25, 0.25, 0.3056], ["Bi", "2a", 0.75, 0.25, 0], ["Se", "2c", 0.25, 0.25, 0.6264]]}}, "notes_on_the_results": {"notes": ["Its filled and empty bands overlap or come close between the points of the k-mesh that was tried first. So its energy is from a series of denser meshes, the last two of which agree within 1 meV per atom.", "The values with spin–orbit coupling rest on a further run, with no atom moved. All the others leave it out. In our tests on six compounds, our DFT code and VASP differed by 0.01 eV per atom on average in the coupling's effect on the formation energy. Its states at the Fermi level have no value with spin–orbit coupling, since the further runs, on their own k-points, don't agree well enough with the ground state.", "Through its 5 Se, Y shares edges with 8 Y, and corners with 4 Y (Y–Se–Y 157°). That count leaves out Bi.", "The relaxed crystal is itself among the listed phases, one built by analogy with a form of YAsSe.", "No moments survive from a start with parallel spins.", "It has no gap, as the valence and conduction bands overlap, by at least 0.28 eV.", "With spin–orbit coupling it has no gap, as the valence and conduction bands overlap by at least 0.03 eV. Without it there is none, as they overlap by at least 0.28 eV. The two overlaps come from different k-points, so a change in them needn't all be the coupling's."], "on_the_method": {"known_error": "On compounds with a large volume per atom in our tests, it missed measured formation enthalpies by 0.06 eV per atom and volumes by 1.7% on average. Its competing phases and elements may have used any of our builds. Put on one zero, their energies agreed within 0.13 meV per atom in nine of ten, but about one magnetic run in fifty ended in another state."}}, "run_times": {"relaxation_and_ground_state": ["The learned potential PET-MAD, first guess at the structure, which DFT may not use (6 atoms): 12 s on 4 vCPUs (AMD EPYC).", "Our DFT code, r²SCAN+rVV10 single point, 5 runs (6 atoms): from 7 s (64 k-points, light settings) to 11 s (64 k-points, spin-polarised) on 4 vCPUs (AMD EPYC), summing to 43 s.", "Our DFT code, r²SCAN+rVV10 relaxation, 2 runs (6 atoms): 14 s (216 k-points, 4 steps) and 16 s (128 k-points, 6 steps) on 4 vCPUs (AMD EPYC).", "Our DFT code, r²SCAN+rVV10 single point with band energies, 3 runs (6 atoms, 144 k-points): from 10 s (bands at 37 k-points) to 13 s (bands at 42 k-points) on 4 vCPUs (AMD EPYC), summing to 36 s.", "Our DFT code, r²SCAN+rVV10 single point with band energies (6 atoms, 144 k-points, bands at 427 k-points): 11 s on 16 vCPUs (AMD EPYC).", "Our DFT code, r²SCAN+rVV10 single point, 2 runs (6 atoms): 10 s (576 k-points) and 44 s (1,568 k-points) on 4 vCPUs (Intel Xeon).", "Our DFT code, r²SCAN+rVV10 single point with band energies, 4 runs (6 atoms, 294 k-points): from 8 s (bands at 42 k-points) to 32 s (bands at 426 k-points) on 4 vCPUs (Intel Xeon), summing to 71 s.", "Our DFT code, r²SCAN+rVV10 single point with density of states (6 atoms, 128 k-points, 1,024-point k-mesh for the density of states): 19 s on 4 vCPUs (AMD EPYC).", "Our DFT code, r²SCAN+rVV10+SOC single point with density of states (6 atoms, 128 k-points, 1,024-point k-mesh for the density of states): 36 s on 16 vCPUs (AMD EPYC).", "Our DFT code, r²SCAN+rVV10+SOC single point with band energies (6 atoms, 128 k-points, bands at 13 k-points): 23 s on 4 vCPUs (Intel Xeon).", "Together these used 32 vCPU-minutes."]}}